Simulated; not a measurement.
{"step": "SiH3Cl* → SiH3* + Cl*", "covered_by": "(Cp)*, 6 in the cell, or 4.0 a nm²", "abbreviations": {"Cp": "cyclopentadienyl, C5H5"}, "face": "CoSi₂(111)", "about": "Part of a network of reactions for the thermal atomic layer deposition of CoSi2 on itself. The slab was cut from the crystal at rev-vdW-DF2's lattice (a = 5.349 Å), and is 10.7 Å thick, with its lowest 50% of atoms held and Si outermost. In rev-vdW-DF2 it had the lowest surface energy of 18 endings of 9 low-index faces that aren't polar, each in its smallest cell, at chemical potentials midway between those of the film's equilibria with its two neighbouring solids. In rev-vdW-DF2's tests of this slab with Cl, CO and an adatom, a finer k-mesh than the energies' moved an energy of adsorption by up to 0.02 eV (1.6%), a wider cell (where the site was the same) by 0.01 eV (1.2%), and more held layers by 0.09 eV (7.5%), where the percentages are of those energies' mean size.", "method": "Plane-wave PAW DFT in our DFT code. rev-vdW-DF2 made the structures and vibrations, from starts that learned potentials proposed, and r²SCAN+rVV10, optB88-vdW and RPBE are single points on those structures. optB88-vdW is close kin to rev-vdW-DF2, so their agreement shows little. RPBE has no dispersion, so it binds large fragments too weakly, to the slab and to each other. A star marks what is adsorbed. Energies are electronic, with no zero-point energy unless they say so. PET-MAD ran with D3 dispersion. The slab is Co48Si96, with its lowest 72 atoms held, in a cell of 1.49 nm² by 30 Å, with a dipole correction. Its k-mesh is 2×2 shifted for structures and 3×3 shifted for energies, which are extrapolated from a Gaussian smearing of 0.2 eV. Each energy had a search for lower electronic states. rev-vdW-DF2's also tested for a magnet, and the other methods have spin only where it found one. In a bond or a structure the slab's atoms are marked (s) and the layer's (l), and z is from the slab's highest atom under the layer alone. Atoms count as bonded within 1.22 times the sum of their covalent radii plus 0.1 Å, and hollows of different stacking aren't told apart. Wavenumbers are with the slab held still, so by the reduced mass the stretch of a bond to one of its atoms is too low, by up to about half where that atom is much the lighter. The layer is held still too, so the stretch of a heavy atom's bond to one of its light atoms can be several times too low. The layer's copies are spectators, and whatever the equation names is added to them. Every structure has that same count, which stay whole on the slab but are arranged anew, and its energy is taken against the layer alone, as its own search arranged it, which needn't be the lowest way. What is added can squeeze the spectators into the rest of a small cell, which can cost more than on a wide face at this coverage. Only a metal atom that is added, bare or in a complex, may bond to spectators, and not if one of its ligands is their like. Any other bond to one counts as another species, and so as another step. Whether such a layer would form, or last at a process's temperature, isn't tested here. Each reactant and product is at its lowest found, in a cell of its own with the whole layer. But SiH3Cl* was sought by landing the free molecule, so a lower form may lie behind a barrier. A path may pass through such a form, and the values still count from the given one.", "the_layer_alone_in_rev-vdW-DF2": {"copies_by_their_bonds": {"C to 1 Si": 3, "C to 1 Co; C to 1 Si (×2)": 1, "C to 1 Co; C to 1 Co and 1 Si; C to 1 Si": 1, "C to 1 Co and 1 Si (×4); C to 1 Si": 1}}, "search": "The learned potential PET-MAD began 36 scans and 80 guesses with the bonds half made, tried tops in 112 further arrangements of the spectators, and refined the lowest. DFT tried 2 of its lowest paths, and a lower one may exist. Moves between sites, of the spectators too, are taken to be faster than the step.", "known_errors": ["Against 15 barriers of small molecules on Ru, Rh, Ir and NiAl, derived from measurements (three are those of functionals that match molecular beams, one of them RPBE), the mean absolute error was 0.41 eV (46% of the mean size) in rev-vdW-DF2, 0.50 (55%) in r²SCAN+rVV10, 0.35 (39%) in optB88-vdW and 0.16 (18%) in RPBE. On average rev-vdW-DF2 put the 7 from the gas 0.56 eV (77%) too low, the 5 splittings on the surface 0.29 eV (31%) too low and the 3 recombinations 0.28 eV (22%) too high. In rev-vdW-DF2, 29 differences between them of over 0.2 eV (0.87 on average) were 58% off, and 86% had the right sign. So rev-vdW-DF2 missed our pass mark (0.2 eV and 25%, with differences under 50% off and 85% right in sign). RPBE met it. Trends between faces are barely tested. No measured case had a halogen, a precursor or a large ligand, or was on Mo or a silicide.", "That check is of clean faces. Among spectators only two values were checked, water's binding among O on Ru and CO's barrier to burning among O on Rh (with 0.44 of a layer, against the measured 0.5), and the mean absolute error was 0.18 eV (20% of the mean size) in rev-vdW-DF2, 0.33 (37%) in r²SCAN+rVV10, 0.18 (21%) in optB88-vdW and 0.27 (30%) in RPBE. These are too few for a pass.", "A lower arrangement may exist. A fragment that is no step's reactant has seldom had such a start.", "Of 161 random states and tops on covered faces, a search twice as long from another seed found one lower by over 0.1 eV for 29 (18%), by 1.12 eV at most, and only a higher one for 25. It found one for 1 of the 2 that had none.", "In 14 random cases with no spin in the narrower cells, VASP's r²SCAN+rVV10 gave the saddles' heights over their two ends within 0.008 eV of this program's on average (1.0% of their mean size), and 0.04 eV at worst."], "outcome": "The top is a saddle that was converged on DFT's forces, with a negative curvature along its mode. DFT relaxations from its two sides gave the structures before and after it. Those could stop at 0.05 eV/Å, so either may be a shelf and no true minimum.", "top_above_the_reactants_eV": {"covered": {"rev-vdW-DF2": 1.68, "r²SCAN+rVV10": 1.57, "optB88-vdW": 1.71, "RPBE": 2.08, "range": "0.51 eV, 29% of their mean size (0.14 eV without RPBE)"}, "clean": {"rev-vdW-DF2": 0.76, "r²SCAN+rVV10": 0.8, "optB88-vdW": 0.83, "RPBE": 1.0}}, "top_above_the_free_molecule_eV": {"covered": {"rev-vdW-DF2": 1.3, "r²SCAN+rVV10": 1.15, "optB88-vdW": 1.22, "RPBE": 2.29, "range": "1.14 eV, 77% of their mean size (0.15 eV without RPBE)", "signs": "agree"}, "clean": {"rev-vdW-DF2": 0.46, "r²SCAN+rVV10": 0.5, "optB88-vdW": 0.47, "RPBE": 1.14}}, "top_above_the_products_eV": {"covered": {"rev-vdW-DF2": 2.12, "r²SCAN+rVV10": 2.0, "optB88-vdW": 2.29, "RPBE": 1.6, "range": "0.69 eV, 34% of their mean size (0.29 eV without RPBE)"}, "clean": {"rev-vdW-DF2": 1.53, "r²SCAN+rVV10": 1.83, "optB88-vdW": 1.45, "RPBE": 1.46}}, "reaction_energy_eV": {"covered": {"rev-vdW-DF2": -0.43, "r²SCAN+rVV10": -0.43, "optB88-vdW": -0.57, "RPBE": 0.48, "range": "1.05 eV, 220% of their mean size (0.14 eV without RPBE)", "signs": "differ, but only by RPBE's"}, "clean": {"rev-vdW-DF2": -0.78, "r²SCAN+rVV10": -1.03, "optB88-vdW": -0.62, "RPBE": -0.46}}, "rates": {"about": "By transition-state theory, at kT/h over the highest in free energy of the top and the two sides, with no tunnelling, diffusion or count of equivalent paths. Where two fragments meet, a constant is per site, and is to be multiplied by both coverages. The adsorbate's atoms vibrate harmonically on a rigid slab, with imaginary modes and those under 50 cm⁻¹ raised to that, which understates the entropy of what is loosely bound. They leave out the layer's own vibrations and the entropy of its arrangements.", "°C": [200, 300, 400], "forward": {"rev-vdW-DF2_zero_point_change_to_the_top_eV": -0.11, "rev-vdW-DF2_prefactor_over_the_top_at_300_°C_per_s": "1.3e+13", "log10_rate_constant_per_s": {"rev-vdW-DF2": [-3.7, -0.7, 1.5], "r²SCAN+rVV10": [-2.5, 0.3, 2.3], "optB88-vdW": [-4.0, -0.9, 1.2], "RPBE": [-7.9, -4.1, -1.5], "range": [5.4, 4.4, 3.8], "range_without_RPBE": [1.5, 1.2, 1.1]}}, "backward": {"rev-vdW-DF2_zero_point_change_to_the_top_eV": -0.1, "rev-vdW-DF2_prefactor_over_the_top_at_300_°C_per_s": "4.9e+14", "log10_rate_constant_per_s": {"rev-vdW-DF2": [-6.9, -3.0, -0.3], "r²SCAN+rVV10": [-5.7, -2.0, 0.6], "optB88-vdW": [-8.7, -4.5, -1.6], "RPBE": [-1.4, 1.5, 3.6], "range": [7.3, 6.0, 5.2], "range_without_RPBE": [3.0, 2.5, 2.2]}}, "from_the_gas": {"about": "Of an ideal gas that is trapped at every collision, and then either leaves or takes this step, on 15 sites a nm². It assumes a free way to where the path begins, which may be a ready hole in the layer, so the real chance may be orders of magnitude lower.", "collisions_per_site_and_s_at_10_Pa": [9900.0, 9000.0, 8300.0], "log10_chance_per_collision_if_the_way_in_is_free": {"rev-vdW-DF2": [-15.6, -13.1, -11.2], "r²SCAN+rVV10": [-14.1, -11.8, -10.2], "optB88-vdW": [-14.7, -12.4, -10.7], "RPBE": [-26.1, -21.8, -18.7], "range": [12.0, 10.0, 8.5], "range_without_RPBE": [1.5, 1.3, 1.0]}}}, "in_rev-vdW-DF2": {"apart": {"SiH3Cl*": "it lies clear of the slab", "Cl*": "Cl to 1 Si", "SiH3*": "Si to 1 Co and 1 Si"}, "along_the_path": {"before": {"eV_against_the_top_on_the_structures_mesh": -1.82, "parting_Si1–Cl5_Å": 2.08, "bonded": "it lies clear of the slab"}, "top": {"eV_against_the_top_on_the_structures_mesh": 0.0, "parting_Si1–Cl5_Å": 3.64, "bonded": "Cl to 1 Co and 1 Si"}, "after": {"eV_against_the_top_on_the_structures_mesh": -0.09, "parting_Si1–Cl5_Å": 4.82, "bonded": "Cl to 1 Co and 1 Si"}}, "at_the_top": {"bonds_to_the_slab_Å": {"Cl5–Si(s)": [2.2], "Cl5–Co(s)": [2.6]}, "own_bonds_Å": {"Si1–H2": 1.51, "Si1–H3": 1.5, "Si1–H4": 1.5}, "bader_charge_e": -0.69, "bader_charges_e": {"Si1": 1.91, "H2": -0.64, "H3": -0.64, "H4": -0.64, "Cl5": -0.67}, "work_function_eV": {"the_layer_alone": 4.06, "with_it": 4.26}, "moment_of_the_cell_μB": 0.89, "wavenumbers_cm-1": "61i 16 64 80 103 128 150 210 246 685 896 913 2056 2098 2115", "to_the_nearest_spectators_Å": ["Cl5–H(l) 2.69", "Cl5–H(l) 2.77", "Si1–H(l) 2.88"], "structure_Å": "Si1 0.00 0.00 4.59; H2 -0.44 -1.42 4.81; H3 1.29 0.20 5.33; H4 -1.03 0.90 5.22; Cl5 1.69 0.92 1.51; Co(s) 1.48 2.11 -0.80; Si(s) 2.50 0.11 -0.38; H(l) 4.29 1.58 1.75; H(l) 3.31 2.62 2.98; H(l) -2.11 1.02 2.92"}}, "notes": ["Some of the clean face's values are from a cell of another width.", "The top's structure and vibrations were found without spin. Its single point has spin, which lowers it by 0.16 eV in rev-vdW-DF2.", "In RPBE the reactant lies above the free molecule at this structure, so barriers and rates from that state mean little there."], "doubts": ["Some of these results are doubtful; see the notes after them."], "notes_on_the_results": {"doubts": ["Cl*, with the layer, moves an atom of the slab by about 0.79 Å, so it doesn't simply lie on the face as that was cut.", "The top has a force of 0.41 eV/Å in the run that gave its energy.", "In rev-vdW-DF2 the minimum just after the top is shallow, and lies about 2.03 eV above the products' own states. The way on from there wasn't followed, so the barrier may be too low.", "Past the top one product has yet to bond to the surface. DFT didn't follow the rest of the way, so the barrier may be too low."]}, "run_times": ["a search for a fragment's layers with the learned potential PET-MAD (244 atoms): 6,794 s on 16 vCPUs (AMD EPYC).", "anneals by molecular dynamics, and relaxations with a learned potential, and not DFT (204 atoms): 115 s on one shared H100.", "relaxations with a learned potential, and not DFT (204 atoms): 3 s on one shared H100.", "rev-vdW-DF2 relaxation of a slab in our DFT code, 4 runs (204 atoms): 220 to 486 s each on 16 vCPUs (AMD EPYC).", "rev-vdW-DF2 single point on a slab in our DFT code, with a search for lower electronic states, 2 runs (204 to 209 atoms): 369 to 697 s each on 32 vCPUs (AMD EPYC).", "a search for a fragment's poses with the learned potential PET-MAD (149 atoms): 309 s on 16 vCPUs (Intel Xeon).", "a search for a step's saddles with the learned potential PET-MAD, 2 runs (149 to 209 atoms): 2,426 to 15,431 s each on 16 vCPUs (AMD EPYC, Intel Xeon).", "a search for a fragment's poses among spectators with the learned potential PET-MAD (209 atoms): 1,369 s on 16 vCPUs (Intel Xeon).", "rev-vdW-DF2 search for a saddle and its ends in our DFT code, with the learned potential PET-MAD choosing the steps, 2 runs (209 atoms): 6,091 to 8,772 s each on 16 vCPUs (AMD EPYC, Intel Xeon).", "r²SCAN+rVV10 single point on a slab in our DFT code, with a search for lower electronic states, 2 runs (204 to 209 atoms): 197 to 417 s each on 32 vCPUs (AMD EPYC).", "optB88-vdW single point on a slab in our DFT code, with a search for lower electronic states, 2 runs (204 to 209 atoms): 70 to 419 s each on 32 vCPUs (AMD EPYC).", "RPBE single point on a slab in our DFT code, with a search for lower electronic states, 2 runs (204 to 209 atoms): 59 to 478 s each on 32 vCPUs (AMD EPYC).", "rev-vdW-DF2 single point on a slab in our DFT code, with a search for lower electronic states (204 atoms): 80 s on 16 vCPUs (AMD EPYC).", "rev-vdW-DF2 force constants of an adsorbate by finite differences in our DFT code (209 atoms): 1,251 s on 16 vCPUs (Intel Xeon)."]}